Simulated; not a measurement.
{"series": "β-hydride elimination, as the reaction changes (crystal: GaAs; face: (001)-c(4×4)β; cover of the other sites: none; site: the two atoms of one dimer; other atom's group: nothing)", "what_changes": "the reaction", "about": "These values are gathered from the members' own records, and the series may have further members that aren't given here. A pair of members is compared in the methods that have both. The methods disagree on it if two put it in opposite orders, each by more than any stated margin, and it's otherwise too close to tell if one is within that margin. Signs are counted likewise. A percentage is null where the mean size is within the margin. Agreement between methods doesn't show that they're right.", "quantities": [{"quantity": "the largest rise on the whole way from the reactants to the products, any desorption included, in eV", "methods_and_checks": ["Plane-wave PAW DFT on slabs in the DFT code, with no zero-point terms. A learned potential proposed the structures, r²SCAN+rVV10 converged them, and any other method is a single point on those. Too few measurements were found to check this sort of step. Against 2 barriers to ethylene's leaving from ethyl groups on Si(001), with and without Ge, with zero-point terms added and the lowest of our mechanisms for each, r²SCAN+rVV10 was off by 0.06 eV on average (3% of their mean size), and too high in 1. On the same structures the error was 0.17 eV (9%) in HSE06-D3(BJ), 0.16 eV (8%) in rev-vdW-DF2, 0.59 eV (31%) in RPBE. Both references rest on desorption peaks with an assumed prefactor, and are uncertain by about 15%. RPBE has no dispersion term, so can put a state that dispersion binds, as it does a large adsorbed molecule, far too high. The methods' agreement is therefore also counted without it."], "members": [{"member": "C(CH₃)₃* → H* + CH₂C(CH₃)₂(g), at the two atoms of one dimer (As–C(CH₃)₃ and bare As)", "note": "Its own record lists a doubt. One of its bonds parts where no saddle was located, so its value may be too low.", "r²SCAN+rVV10": 1.36, "HSE06-D3(BJ)": 1.44, "rev-vdW-DF2": 1.35, "RPBE": 0.96}, {"member": "C₂H₅* → H* + C₂H₄(g), at the two atoms of one dimer (As–C₂H₅ and bare As)", "note": "Its own record lists a doubt. One of its bonds parts where no saddle was located, so its value may be too low.", "r²SCAN+rVV10": 1.89, "HSE06-D3(BJ)": 2.03, "rev-vdW-DF2": 1.86, "RPBE": 1.66}], "agreement": {"margin": 0.03, "all methods but RPBE": {"on_each_member's_sign": {"agree": 2, "disagree": 0}, "on_each_pair's_order": {"agree": 1, "disagree": 0}}, "all methods": {"on_each_member's_sign": {"agree": 2, "disagree": 0}, "on_each_pair's_order": {"agree": 1, "disagree": 0}}, "HSE06-D3(BJ) against r²SCAN+rVV10": {"on_each_member's_sign": {"agree": 2, "disagree": 0}, "on_each_pair's_order": {"agree": 1, "disagree": 0}, "mean_difference": 0.11, "mean_absolute_difference_as_percent_of_the_mean_size": 6.8, "mean_absolute_difference_in_changes_between_members_as_percent_of_their_mean_size": 11.3}, "rev-vdW-DF2 against r²SCAN+rVV10": {"on_each_member's_sign": {"agree": 2, "disagree": 0}, "on_each_pair's_order": {"agree": 1, "disagree": 0}, "mean_difference": -0.02, "mean_absolute_difference_as_percent_of_the_mean_size": 1.2, "mean_absolute_difference_in_changes_between_members_as_percent_of_their_mean_size": 3.8}, "RPBE against r²SCAN+rVV10": {"on_each_member's_sign": {"agree": 2, "disagree": 0}, "on_each_pair's_order": {"agree": 1, "disagree": 0}, "mean_difference": -0.315, "mean_absolute_difference_as_percent_of_the_mean_size": 19.4, "mean_absolute_difference_in_changes_between_members_as_percent_of_their_mean_size": 32.1}}}, {"quantity": "the reaction energy, in eV", "methods_and_checks": ["Plane-wave PAW DFT on slabs in the DFT code, with no zero-point terms. A learned potential proposed the structures, r²SCAN+rVV10 converged them, and any other method is a single point on those. Too few measurements were found to check this sort of step. Against 2 barriers to ethylene's leaving from ethyl groups on Si(001), with and without Ge, with zero-point terms added and the lowest of our mechanisms for each, r²SCAN+rVV10 was off by 0.06 eV on average (3% of their mean size), and too high in 1. On the same structures the error was 0.17 eV (9%) in HSE06-D3(BJ), 0.16 eV (8%) in rev-vdW-DF2, 0.59 eV (31%) in RPBE. Both references rest on desorption peaks with an assumed prefactor, and are uncertain by about 15%. RPBE has no dispersion term, so can put a state that dispersion binds, as it does a large adsorbed molecule, far too high. The methods' agreement is therefore also counted without it."], "members": [{"member": "C(CH₃)₃* → H* + CH₂C(CH₃)₂(g), at the two atoms of one dimer (As–C(CH₃)₃ and bare As)", "note": "Its own record lists a doubt.", "r²SCAN+rVV10": 1.3, "HSE06-D3(BJ)": 1.41, "rev-vdW-DF2": 1.16, "RPBE": 0.3}, {"member": "C₂H₅* → H* + C₂H₄(g), at the two atoms of one dimer (As–C₂H₅ and bare As)", "note": "Its own record lists a doubt.", "r²SCAN+rVV10": 1.49, "HSE06-D3(BJ)": 1.58, "rev-vdW-DF2": 1.33, "RPBE": 0.87}], "agreement": {"margin": 0.03, "all methods but RPBE": {"on_each_member's_sign": {"agree": 2, "disagree": 0}, "on_each_pair's_order": {"agree": 1, "disagree": 0}}, "all methods": {"on_each_member's_sign": {"agree": 2, "disagree": 0}, "on_each_pair's_order": {"agree": 1, "disagree": 0}}, "HSE06-D3(BJ) against r²SCAN+rVV10": {"on_each_member's_sign": {"agree": 2, "disagree": 0}, "on_each_pair's_order": {"agree": 1, "disagree": 0}, "mean_difference": 0.1, "mean_absolute_difference_as_percent_of_the_mean_size": 7.2, "mean_absolute_difference_in_changes_between_members_as_percent_of_their_mean_size": 10.5}, "rev-vdW-DF2 against r²SCAN+rVV10": {"on_each_member's_sign": {"agree": 2, "disagree": 0}, "on_each_pair's_order": {"agree": 1, "disagree": 0}, "mean_difference": -0.15, "mean_absolute_difference_as_percent_of_the_mean_size": 10.8, "mean_absolute_difference_in_changes_between_members_as_percent_of_their_mean_size": 10.5}, "RPBE against r²SCAN+rVV10": {"on_each_member's_sign": {"agree": 2, "disagree": 0}, "on_each_pair's_order": {"agree": 1, "disagree": 0}, "mean_difference": -0.81, "mean_absolute_difference_as_percent_of_the_mean_size": 58.1, "mean_absolute_difference_in_changes_between_members_as_percent_of_their_mean_size": 200.0}}}]}